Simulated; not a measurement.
{"formula": "CoNi2", "space_group": "C2/m", "property": "relaxed structure and formation energy", "method": {"name": "r²SCAN", "program": "dft", "known_error": "On magnetic metals in our tests, it missed measured formation enthalpies by 0.08 eV per atom and volumes by 2% on average. Its competing phases and elements may have used any of our builds. Put on one zero, their energies agreed within 0.13 meV per atom in nine of ten, but about one magnetic run in fifty ended in another state."}, "notes": ["A learned potential took the relaxation's first steps, and DFT finished it. No distortion of lower symmetry was looked for, except any that an order of spins or orbitals brings, so the crystal may be unstable against one.", "The hull is built from a list of measured and predicted phases of these elements, in the same method. Most of those were relaxed by a learned potential and then loosely by DFT, which in a few left the potential's cell as it was.", "In our tests the cohesive energies of 22 transition metals missed by 0.4 eV per atom on average, and a compound carries its elements' errors in proportion.", "The states at the Fermi level are averaged over about 0.1 eV.", "A label such as Ni1 counts that element's sites, in the structure's order.", "The formation energy is relative to ferromagnetic fcc Co (lower in r²SCAN than its usual form) and ferromagnetic fcc Ni.", "r²SCAN puts the magnetic metals Cr, Fe and Co too low in energy beside many of their compounds, so one that has been made can seem unstable, most of all where that element is among its competing phases. In our tests, the formation energies of CoSb, Co₂P, Zr₂Co, HfCo₂, FeGe, FeSi and Cr₃Si lay about 0.1 to 0.2 eV per atom above measured ones, but those of Pt's alloys with Cr or Fe (CrPt₃, FePt, FePt₃ and Fe₃Pt) lay about as far below.", "r²SCAN can give a metal moments that are too large, or that the real one lacks, and can choose the wrong order."], "structure": {"cell": {"a": 7.703, "b": 3.503, "c": 4.915, "beta": 107.06}, "sites": [["Co", "4i", 0.1688, 0, 0.0823], ["Ni", "4i", 0.1682, 0, 0.583], ["Ni", "4i", 0.499, 0, 0.2483]], "relaxed_in": "r²SCAN", "before_relaxation": {"source": "a calculated one from the Alexandria database", "space_group": "C2/m", "cell": {"a": 7.841, "b": 3.516, "c": 4.977, "beta": 107.74}, "sites": [["Co", "4i", 0.168, 0, 0.0827], ["Ni", "4i", 0.1685, 0, 0.5848], ["Ni", "4i", 0.4985, 0, 0.2474]]}}, "values": {"formation_energy_eV_per_atom": -0.002, "energy_above_hull_meV_per_atom": 15, "cohesive_energy_eV_per_atom": 4.68, "band_gap_eV": 0.0, "states_at_fermi_level_per_eV_per_atom": 0.82, "unenhanced_sommerfeld_coefficient_mJ_per_K2_per_mol_of_atoms": 1.94, "density_g_per_cm3": 9.24, "volume_Å3_per_atom": 10.57, "magnetic_order": "ferromagnetic", "kind_of_order_is_decided_in_this_method": true, "net_moment_μB_per_formula_unit": 3.25, "dimensions_of_bonding": 3, "is_polar": false, "nearest_neighbours_Å": {"Co–Co": 2.43, "Co–Ni": 2.43, "Ni–Ni": 2.43}, "neighbours": {"Co": "3 Co (2 at 2.43 and 1 at 2.49 Å) and 9 Ni at 2.43 to 2.48 Å [cuboctahedron]", "Ni1": "8 Ni at 2.43 to 2.49 Å and 4 Co (1 at 2.45, 1 at 2.46 and 2 at 2.48 Å) [cuboctahedron]", "Ni2": "5 Co (1 at 2.43, 2 at 2.46 and 2 at 2.48 Å) and 7 Ni at 2.45 to 2.49 Å [cuboctahedron]"}, "lowest_mixture_of_other_formulas": [{"formula": "CoNi", "space_group": "Pmma", "share_of_atoms": 0.571, "formation_energy_eV_per_atom": -0.024, "structure_is_from": "our own calculations"}, {"formula": "CoNi8", "space_group": "I4/mmm", "share_of_atoms": 0.429, "formation_energy_eV_per_atom": -0.007, "structure_is_from": "Alexandria"}], "energy_above_that_mixture_meV_per_atom": 15}, "notes_on_the_results": {"notes": ["Another structure of this formula, one from Alexandria in space group Immm, lies 9 meV per atom below the crystal. That structure has a formation energy of −0.011 eV per atom and 10.6 Å³ per atom, and is listed with 3 atoms in its primitive cell. On its own mesh of k-points, that structure's gap is zero in r²SCAN."]}, "run_times": {"relaxation_and_ground_state": ["The learned potential PET-OMat, first guess at the structure, which DFT may not use (6 atoms): 9 s on 4 vCPUs (AMD EPYC).", "r²SCAN single point, 8 runs (6 atoms): from 10 s (162 k-points, spin-polarised) to 42 s (810 k-points, spin-polarised, light settings) on 4 vCPUs (AMD EPYC), summing to 3.4 min.", "r²SCAN single point, 29 runs (spin-polarised): from 10 s (6 atoms, 864 k-points, light settings) to 32 s (12 atoms, 400 k-points, light settings) on 16 vCPUs (AMD EPYC), summing to 8.8 min.", "r²SCAN relaxation, 5 runs (spin-polarised): from 16 s (6 atoms, 576 k-points, 6 steps) to 27 s (12 atoms, 288 k-points, 7 steps) on 16 vCPUs (AMD EPYC), summing to 1.9 min.", "r²SCAN single point, 2 runs (6 atoms, 810 k-points, spin-polarised, light settings): 98 s to 2.6 min each on 4 vCPUs (AMD EPYC).", "r²SCAN single point (6 atoms, 810 k-points, spin-polarised, light settings): 2.0 min on 16 vCPUs (AMD EPYC).", "r²SCAN single point, with its SCF unconverged (6 atoms, 810 k-points, spin-polarised, light settings): 7.3 min on 4 vCPUs (AMD EPYC).", "r²SCAN single point with band energies, 2 runs (6 atoms, 1,600 k-points, spin-polarised): 17 s (bands at 463 k-points) and 29 s (bands at 462 k-points) on 16 vCPUs (AMD EPYC).", "Together these used 4.6 vCPU-hours."]}}